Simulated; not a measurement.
{"formula": "EuCrF5", "space_group": "P2_1/c", "property": "Bader charges", "method": {"name": "r²SCAN+U (U = 1 eV on Cr), with Bader's analysis of the density", "program": "our DFT code", "known_error": "In our tests on over 100 crystals, our DFT code's and VASP's mean charges of an element differed by 0.01 e in the median, and by about 0.3 e at most, in perchlorates, where our DFT code's match a calculation with all the electrons."}, "notes": ["A Bader charge is not an oxidation state: in a salt it's usually smaller, and in an alloy it also counts how the atoms share the space.", "Our own script averages the atoms' charges, and gives any maximum of the density on a bond between two like atoms of a non-metal or metalloid to those atoms.", "Electrons between the atoms, as in an electride, count as an atom's unless the density has a maximum there.", "The remaining notes are on the crystal's structure and ground state.", "r²SCAN can make the volume of a compound of divalent Eu 5% too small.", "r²SCAN+U can choose the wrong magnetic order, or give one to a crystal that really has none."], "caution": "The crystal's structure or ground state is in some doubt; see the notes after the results.", "values": {"mean_charges_e": {"Eu": 1.95, "Cr": 1.94, "F": -0.78}, "mean_basin_volumes_Å3": {"Eu": 17.5, "Cr": 8.2, "F": 16.0}}, "structure": {"cell": {"a": 5.526, "b": 10.444, "c": 7.906, "beta": 110.37}, "sites": [["Eu", "4e", 0.0342, 0.0215, 0.2577], ["Cr", "4e", 0.3787, 0.2453, 0.596], ["F", "4e", 0.085, 0.1259, 0.5478], ["F", "4e", 0.1407, 0.1111, 0.0053], ["F", "4e", 0.3437, 0.2077, 0.3363], ["F", "4e", 0.3339, 0.6439, 0.3597], ["F", "4e", 0.4064, 0.5999, 0.8181]], "relaxed_in": "r²SCAN+U (U = 1 eV on Cr)", "starting_structure": "a guess, made by putting other elements into another crystal's structure, and relaxing or resizing it with learned potentials"}, "ground_state": {"method": "r²SCAN+U", "program": "our DFT code", "energy_above_hull_meV_per_atom": 33, "magnetic_order": "ferromagnetic", "kind_of_order_is_decided_in_this_method": false}, "notes_on_the_results": {"notes": ["The remaining notes are on the crystal's structure and ground state.", "The lowest calculated mixture of competing phases rests on the fitted energy of Cr, with which that metal's compounds are usually off by 0.1 eV for each of its atoms, and seldom by over 0.3. Alloys and other metal-rich compounds of Cr are left out in r²SCAN+U, and one of them might lower the mixture.", "The magnetic order is undecided, since the lowest states are too close to rank with confidence.", "r²SCAN puts europium's filled 4f states too high, which often closes a gap, and then makes its magnetic order unreliable. In that functional the crystal's electrons nearly fill whole bands, so the real one may well be a semiconductor."]}, "run_times": {"this_property": ["Our DFT code, r²SCAN+U single point with Bader charges (28 atoms, 240 k-points, spin-polarised): 8.0 min on 16 vCPUs (Intel Xeon)."]}}